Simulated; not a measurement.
{"reaction": "TiCl3(NHEt) → TiHCl3 + HN=CHMe", "what": "β-Hydride elimination from NHEt in trichloro(ethylamido)titanium, in the gas", "ligands": {"NHEt": "ethylamido"}, "about": "Each species is calculated as one uncharged molecule in vacuum, in its lowest form found, whatever its form in a real solid, liquid or vapour. Molecules are chosen to fill series, and some have never been made.", "series": ["β-Hydride elimination from NHEt in MCl3(NHEt), in the gas", "β-Hydride elimination from X in TiCl3X, in the gas"], "method": {"program": "The DFT code, in Gaussian basis sets, with all electrons and scalar relativity (X2C).", "structures": "Shapes, conformers and spins were searched with the learned potential OrbMol-v2. The lowest few of each spin were then relaxed in PBE0-D3(BJ), which also gave the harmonic vibrations. That used x2c-TZVPPall on C and H, and the energies' basis on other atoms.", "energies": "Single points on those structures, each with a search for lower electronic states, in x2c-TZVPPall (quadruple zeta from K on) with added diffuse functions, and with no counterpoise correction. Open shells are unrestricted, and so is a singlet where that lowers it. Each species has the spin that is lowest in ωB97M-V, which is the main method. ωB97M(2) is a double hybrid.", "CCSD(T)": "On restricted Hartree–Fock orbitals, in x2c-TZVPPall, plus MP2's change on going to x2c-QZVPPall with added diffuse functions. Hf to Hg instead have cc-pwCVTZ-PP and cc-pwCVQZ-PP, with core potentials. The valence is correlated, with any shells just under it, and the rest is frozen. It isn't extrapolated to a complete basis.", "thermal_terms": "An ideal gas at 1 bar, of rigid rotors with PBE0-D3(BJ)'s unscaled harmonic vibrations. The entropy of modes under about 100 cm⁻¹ is damped by Grimme's formula. Only one conformer counts, so entropies and free energies of floppy molecules are rough. All the methods share these terms, and the spin–orbit shift.", "charges_and_bond_orders": "Intrinsic charges and spin populations come from the DFT code's own form of intrinsic atomic orbitals, and bond orders are Wiberg–Mayer indices in similar orbitals.", "spin_orbit_coupling": "Only degenerate radicals' first-order lowering is counted, from their PBE0 orbitals, or for a free atom from the DFT code's built-in PBE atom."}, "check_against_measurements": "This kind of step is unchecked, as the check had no such case. On 16 measured enthalpies of reductive elimination (of H2, CH4, SiH4 or a halogen, mostly from groups 13 and 14), ωB97M-V is off by a mean of 11 kJ/mol (3.7%), and passes the marks that were set beforehand.", "check_of_the_search": "Of 139 random reactions that were searched again, with 2.5 times the effort and other random starts, 0 of 263 species and 2 of 32 saddles came out over 4 kJ/mol lower. The largest fall in a barrier was 41 kJ/mol (13%). The reaction enthalpies moved by a mean of 0.1 kJ/mol (0.04%). That leaves out 1 whose repeat hadn't ended.", "products_less_reactants": {"enthalpy_at_298_K_kJ_per_mol": {"ωB97M-V": 211.2, "PBE0-D3(BJ)": 231.2, "r²SCAN-D4": 231.3, "ωB97M(2)": 226.7, "CCSD(T)": 224.5}, "agreement": "The 5 values agree on its sign. They span 20 kJ/mol, or 10% of ωB97M-V's.", "its_parts_kJ_per_mol": {"ωB97M-V electronic energy": 229.5, "spin–orbit shift": 0.0, "PBE0-D3(BJ) zero-point energy": -19.0, "heating to 298 K": 0.7}, "PBE0-D3(BJ)_entropy_at_298_K_J_per_mol_K": 159, "ωB97M-V_Gibbs_energy_at_1_bar_kJ_per_mol": {"298 K": 164, "500 K": 129, "700 K": 95}, "D3(BJ)_dispersion's_part_of_PBE0's_value_kJ_per_mol": 13.9}, "barrier": {"path": "One step, in the reactant's spin, in which a hydrogen moves from the ligand's β carbon to the centre, through a four-membered ring. No other mechanism was searched, and one may be faster.", "search": "It's the lowest found in 16 tries with the learned potential OrbMol-v2, refined in PBE0-D3(BJ). It was followed downhill to both sides in PBE0-D3(BJ) too.", "check_against_measurements": "This reaction counts as unchecked, as the check had too few cases like it. A check on 9 measured activation energies (of β-hydride elimination from alkyls of B, Al and Ga, and of the decay of SiH4, Si2H6 and GeH4) missed its marks, as only 5 gave a saddle in PBE0. With ωB97M-V added for such saddles, 9 of the same cases give one, and ωB97M-V is off by a mean of 10 kJ/mol (6.3%), and most on Si2H6, whose saddle lies under its products. Its changes between like molecules are 83% off, and too few are clear for a verdict.", "notes": ["In enthalpy the saddle lies below the separate products, so parting those takes more than this barrier."], "from_the_separate_reactants_to_the_saddle_without_tunnelling": {"enthalpy_at_298_K_kJ_per_mol": {"ωB97M-V": 180.0, "PBE0-D3(BJ)": 187.1, "r²SCAN-D4": 185.1, "ωB97M(2)": 189.3, "CCSD(T)": 186.6}, "agreement": "The 5 values agree on its sign. They span 9 kJ/mol, or 5% of ωB97M-V's.", "its_parts_kJ_per_mol": {"ωB97M-V electronic energy": 193.6, "spin–orbit shift": 0.0, "PBE0-D3(BJ) zero-point energy": -11.8, "heating to 298 K": -1.8}, "PBE0-D3(BJ)_entropy_at_298_K_J_per_mol_K": -14, "ωB97M-V_Gibbs_energy_at_1_bar_kJ_per_mol": {"298 K": 184, "500 K": 186, "700 K": 188}, "D3(BJ)_dispersion's_part_of_PBE0's_value_kJ_per_mol": -1.0}, "saddle_in_PBE0-D3(BJ)": {"imaginary_wavenumber_cm⁻¹": 173, "breaking": [{"bond": "C–H", "length_Å": 1.987, "order": 0.15}, {"bond": "Ti–N", "length_Å": 2.157, "order": 0.43}], "forming": [{"bond": "Ti–H", "length_Å": 1.701, "order": 0.7}], "moving_hydrogen's_intrinsic_charge_e": -0.19, "centre's_intrinsic_charge_e": 1.17, "atoms_Å": "Ti 0.000 0.000 0.000; Cl 1.656 0.350 -1.420; Cl -1.611 -0.663 -1.328; Cl 0.010 1.953 1.073; C 0.620 -2.304 2.965; C -0.244 -1.875 1.837; N -0.936 -0.782 1.779; H 0.083 -3.067 3.537; H 1.534 -2.766 2.592; H 0.870 -1.474 3.624; H -0.455 -2.628 1.078; H 1.024 -1.292 0.422; H -0.758 -0.163 2.565"}}, "rates": {"method": "Transition-state theory for this one path, with no tunnelling or recrossing. It's capped where the step or its reverse would outrun the collisions of hard spheres 5 Å across. It's the forward rate alone, in the high-pressure limit, so a small molecule at a reactor's pressure can be far slower, and a surface far faster. The rates aren't checked against measurements, and an error of 10 kJ/mol changes one 8-fold at 300 °C. The methods share their entropies, whose error can be tenfold too, and isn't in the spread.", "200 °C": {"log10_of_the_rate_per_s": {"ωB97M-V": -7.5, "PBE0-D3(BJ)": -8.3, "r²SCAN-D4": -8.1, "ωB97M(2)": -8.5, "CCSD(T)": -8.2}, "spread_across_methods_in_powers_of_ten": 1.0, "in_ωB97M-V": {"set_by": "the saddle", "ΔH_kJ_per_mol": 179, "log10_of_the_prefactor_of_exp(−ΔH/RT)_per_s": 12.3}}, "300 °C": {"log10_of_the_rate_per_s": {"ωB97M-V": -3.9, "PBE0-D3(BJ)": -4.6, "r²SCAN-D4": -4.4, "ωB97M(2)": -4.8, "CCSD(T)": -4.5}, "spread_across_methods_in_powers_of_ten": 0.8, "in_ωB97M-V": {"set_by": "the saddle", "ΔH_kJ_per_mol": 179, "log10_of_the_prefactor_of_exp(−ΔH/RT)_per_s": 12.4}}, "400 °C": {"log10_of_the_rate_per_s": {"ωB97M-V": -1.4, "PBE0-D3(BJ)": -1.9, "r²SCAN-D4": -1.8, "ωB97M(2)": -2.1, "CCSD(T)": -1.9}, "spread_across_methods_in_powers_of_ten": 0.7, "in_ωB97M-V": {"set_by": "the saddle", "ΔH_kJ_per_mol": 179, "log10_of_the_prefactor_of_exp(−ΔH/RT)_per_s": 12.5}}}, "species": [{"species": "TiCl3(NHEt)", "name": "trichloro(ethylamido)titanium", "formula": "C2H6Cl3NTi", "spin": "singlet", "starts_relaxed": {"by the learned potential": 24, "by DFT, until clearly higher": 2}, "in_PBE0-D3(BJ)": {"bonds_to_the_centre": [{"ligand": "Cl", "count": 2, "distances_Å": {"Ti–Cl": 2.199}, "bond_order": 0.96, "relaxed_force_constant_N_per_m": 236, "ligand's_intrinsic_charge_e": -0.38}, {"ligand": "Cl", "count": 1, "distances_Å": {"Ti–Cl": 2.184}, "bond_order": 1.02, "relaxed_force_constant_N_per_m": 249, "ligand's_intrinsic_charge_e": -0.35}, {"ligand": "NHEt", "count": 1, "distances_Å": {"Ti–N": 1.826}, "bond_order": 1.23, "relaxed_force_constant_N_per_m": 396, "ligand's_intrinsic_charge_e": -0.13}], "angles_degrees": {"Cl–Ti–Cl": [109, 113], "Cl–Ti–N": [107, 108]}, "centre's_charge_e": {"intrinsic": 1.24, "Bader": 2.08}, "dipole_moment_D": 3.74, "highest_filled_level_eV": -7.95, "orbital_gap_eV": 5.01, "zero_point_energy_kJ_per_mol": 227.0, "entropy_at_298_K_J_per_mol_K": 438, "strongest_harmonic_infrared_bands_[cm⁻¹,km/mol]": [[502, 146], [515, 174], [690, 90], [1126, 85], [3566, 59]], "atoms_Å": "Ti 0.000 0.000 0.000; Cl 2.181 -0.011 -0.279; Cl -0.961 -0.803 -1.806; Cl -0.785 1.950 0.593; C 1.058 -2.814 2.507; C 0.048 -2.539 1.410; N -0.362 -1.146 1.375; H 0.640 -2.585 3.490; H 1.349 -3.866 2.502; H 1.952 -2.206 2.365; H -0.839 -3.172 1.528; H 0.477 -2.793 0.436; H -0.828 -0.832 2.217"}}, {"species": "TiHCl3", "name": "trichlorohydridotitanium", "formula": "HCl3Ti", "spin": "singlet", "starts_relaxed": {"by the learned potential": 16, "by DFT, until clearly higher": 3}, "in_PBE0-D3(BJ)": {"bonds_to_the_centre": [{"ligand": "H", "count": 1, "distances_Å": {"Ti–H": 1.659}, "bond_order": 0.88, "relaxed_force_constant_N_per_m": 193, "ligand's_intrinsic_charge_e": -0.21}, {"ligand": "Cl", "count": 3, "distances_Å": {"Ti–Cl": 2.163}, "bond_order": 1.07, "relaxed_force_constant_N_per_m": 265, "ligand's_intrinsic_charge_e": -0.32}], "angles_degrees": {"Cl–Ti–Cl": [115, 116], "Cl–Ti–H": [103]}, "centre's_charge_e": {"intrinsic": 1.16, "Bader": 1.99}, "dipole_moment_D": 0.17, "highest_filled_level_eV": -9.65, "orbital_gap_eV": 6.21, "zero_point_energy_kJ_per_mol": 27.7, "entropy_at_298_K_J_per_mol_K": 336, "strongest_harmonic_infrared_bands_[cm⁻¹,km/mol]": [[114, 4], [404, 9], [452, 59], [573, 292], [1842, 123]], "atoms_Å": "Ti 0.000 0.000 0.000; H 0.394 -1.609 0.091; Cl 0.156 0.405 -2.119; Cl 1.512 0.925 1.239; Cl -2.007 0.037 0.805"}}, {"species": "HN=CHMe", "name": "ethanimine", "formula": "C2H5N", "smiles": "CC=N", "spin": "singlet"}], "run_times": ["search over shapes, conformers and spins, with the learned potential OrbMol-v2, 3 runs (5 to 13 atoms): 26 to 59 s each on 4 vCPUs (AMD EPYC).", "PBE0-D3(BJ) relaxations and vibrations, in the DFT code (13 atoms): 294 s on 8 vCPUs (AMD EPYC).", "single points in four functionals, with PBE0's charges and bond orders, in the DFT code, 2 runs (13 atoms): 121 to 144 s each on 8 vCPUs (AMD EPYC).", "PBE0-D3(BJ) relaxations and vibrations, in the DFT code, 2 runs (5 to 8 atoms): 80 to 128 s each on 4 vCPUs (AMD EPYC).", "single points in four functionals, with PBE0's charges and bond orders, in the DFT code, 2 runs (5 to 8 atoms): 29 to 40 s each on 4 vCPUs (AMD EPYC).", "CCSD(T) in a triple-zeta basis, and MP2 in a quadruple-zeta one, in the DFT code, 2 runs (13 atoms): 251 to 261 s each on 16 vCPUs (AMD EPYC).", "CCSD(T) in a triple-zeta basis, and MP2 in a quadruple-zeta one, in the DFT code, 2 runs (5 to 8 atoms): 14 to 16 s each on 8 vCPUs (AMD EPYC).", "search for the saddle point, with the learned potential OrbMol-v2 (13 atoms): 115 s on 4 vCPUs (AMD EPYC).", "PBE0-D3(BJ) saddle search and vibrations, in the DFT code (13 atoms): 451 s on 8 vCPUs (AMD EPYC)."]}